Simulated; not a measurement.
{"formula": "V3Fe4Zn", "space_group": "R-3m", "property": "relaxed structure and formation energy", "method": {"name": "r²SCAN", "program": "dft", "known_error": "On magnetic metals in our tests, it missed measured formation enthalpies by 0.08 eV per atom and volumes by 2% on average. Its competing phases and elements may have used any of our builds. Put on one zero, their energies agreed within 0.13 meV per atom in nine of ten, but about one magnetic run in fifty ended in another state."}, "notes": ["A learned potential took the relaxation's first steps, and DFT finished it. No distortion of lower symmetry was looked for, except any that an order of spins or orbitals brings, so the crystal may be unstable against one.", "The hull is built from a list of measured and predicted phases of these elements, in the same method. Most of those were relaxed by a learned potential and then loosely by DFT, which in a few left the potential's cell as it was.", "In our tests the cohesive energies of 22 transition metals missed by 0.4 eV per atom on average, and a compound carries its elements' errors in proportion.", "The states at the Fermi level are averaged over about 0.1 eV.", "A label such as V1 counts that element's sites, in the structure's order.", "The formation energy is relative to bcc V, ferromagnetic bcc Fe and hcp Zn.", "Our list of phases has no other structure of this formula, so none was compared.", "r²SCAN puts the magnetic metals Cr, Fe and Co too low in energy beside many of their compounds, so one that has been made can seem unstable, most of all where that element is among its competing phases. In our tests, the formation energies of CoSb, Co₂P, Zr₂Co, HfCo₂, FeGe, FeSi and Cr₃Si lay about 0.1 to 0.2 eV per atom above measured ones, but those of Pt's alloys with Cr or Fe (CrPt₃, FePt, FePt₃ and Fe₃Pt) lay about as far below.", "r²SCAN can give a metal moments that are too large, or that the real one lacks, and can choose the wrong order."], "structure": {"cell": {"a": 4.138, "c": 20.405}, "sites": [["V", "3a", 0, 0, 0], ["V", "6c", 0, 0, 0.2459], ["Fe", "6c", 0, 0, 0.1208], ["Fe", "6c", 0, 0, 0.3728], ["Zn", "3b", 0, 0, 0.5]], "relaxed_in": "r²SCAN", "before_relaxation": {"source": "a calculated one from the Alexandria database", "space_group": "R-3m", "cell": {"a": 4.042, "c": 19.82}, "sites": [["V", "3a", 0, 0, 0], ["V", "6c", 0, 0, 0.2462], ["Fe", "6c", 0, 0, 0.1199], ["Fe", "6c", 0, 0, 0.3707], ["Zn", "3b", 0, 0, 0.5]]}}, "values": {"formation_energy_eV_per_atom": -0.037, "energy_above_hull_meV_per_atom": 85, "cohesive_energy_eV_per_atom": 4.3, "band_gap_eV": 0.0, "states_at_fermi_level_per_eV_per_atom": 0.79, "unenhanced_sommerfeld_coefficient_mJ_per_K2_per_mol_of_atoms": 1.86, "density_g_per_cm3": 7.27, "volume_Å3_per_atom": 12.61, "magnetic_order": "ferrimagnetic", "kind_of_order_is_decided_in_this_method": true, "net_moment_μB_per_formula_unit": 4.75, "dimensions_of_bonding": 3, "is_polar": false, "nearest_neighbours_Å": {"V–Fe": 2.46, "Fe–Zn": 2.57}, "neighbours": {"V1": "8 Fe (2 at 2.46 and 6 at 2.52 Å) and 6 V at 2.98 Å", "V2": "8 Fe at 2.48 to 2.59 Å, 3 Zn at 2.88 Å and 3 V at 2.98 Å", "Fe1": "5 V (1 at 2.46, 3 at 2.48 and 1 at 2.55 Å), 3 Zn at 2.57 Å and 3 Fe at 2.91 Å", "Fe2": "7 V (3 at 2.52, 3 at 2.58 and 1 at 2.59 Å), 1 Zn at 2.60 Å and 6 Fe (3 at 2.88 and 3 at 2.91 Å)", "Zn": "8 Fe (6 at 2.57 and 2 at 2.60 Å) and 6 V at 2.88 Å"}, "lowest_mixture_of_other_formulas": [{"formula": "VFe2", "space_group": "I4/mmm", "share_of_atoms": 0.713, "formation_energy_eV_per_atom": -0.127, "structure_is_by_analogy": true}, {"formula": "VZn2", "space_group": "I4/mmm", "share_of_atoms": 0.188, "formation_energy_eV_per_atom": -0.12, "structure_is_from": "Alexandria"}, {"formula": "V3Fe", "space_group": "P4/mmm", "share_of_atoms": 0.1, "formation_energy_eV_per_atom": -0.085, "structure_is_by_analogy": true}], "energy_above_that_mixture_meV_per_atom": 85}, "run_times": {"relaxation_and_ground_state": ["The learned potential PET-OMat, first guess at the structure, which DFT may not use (8 atoms): 8 s on 4 vCPUs (AMD EPYC).", "r²SCAN single point (8 atoms, 108 k-points, spin-polarised): 16 s on 4 vCPUs (AMD EPYC).", "r²SCAN relaxation, 2 runs (spin-polarised): 14 s (8 atoms, 500 k-points, 6 steps) and 35 s (16 atoms, 200 k-points, 8 steps) on 16 vCPUs (AMD EPYC).", "r²SCAN relaxation (8 atoms, 392 k-points, 7 steps): 23 s on 4 vCPUs (Intel Xeon).", "r²SCAN single point, 36 runs (8 atoms): from 9 s (500 k-points, light settings) to 58 s (500 k-points, spin-polarised, light settings) on 4 vCPUs, summing to 16 min.", "r²SCAN single point, 19 runs (16 atoms, spin-polarised): from 7 s (256 k-points, light settings) to 49 s (490 k-points) on 16 vCPUs (AMD EPYC), summing to 5.2 min.", "r²SCAN single point with band energies (8 atoms, 864 k-points, bands at 213 k-points, spin-polarised): 20 s on 16 vCPUs (AMD EPYC).", "Together these used 2.8 vCPU-hours."]}}